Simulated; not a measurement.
{"formula": "HfTi5Fe6", "space_group": "Cmmm", "property": "plasma frequency and Fermi velocity", "method": {"name": "r²SCAN", "program": "The DFT code and BoltzTraP2 26.3.1", "known_error": "In our tests on 28 metals, its plasma frequencies missed the measured ones by 13% in the median and were mostly too high, most of all in the magnets Fe and FeSn, at 1.7 and 2.6 times the measured."}, "notes": ["The remaining notes are on the crystal's structure and ground state.", "r²SCAN puts the magnetic metals Cr, Fe and Co too low in energy beside many of their compounds, so one that has been made can seem unstable, most of all where that element is among its competing phases."], "caution": "Some of these results are doubtful; see the notes after them.", "values": {"plasma_frequency_eV": null, "rms_fermi_velocity_1e5_m_per_s": null, "resistivity_times_mean_free_path_1e-16_ohm_m2": null}, "structure": {"cell": {"a": 4.202, "b": 12.609, "c": 5.943}, "sites": [["Hf", "2a", 0, 0, 0], ["Ti", "2d", 0, 0, 0.5], ["Ti", "4i", 0, 0.3307, 0], ["Ti", "4j", 0, 0.3331, 0.5], ["Fe", "4l", 0, 0.5, 0.2577], ["Fe", "8n", 0, 0.1694, 0.2537]], "relaxed_in": "r²SCAN", "starting_structure": "a calculated one from the Alexandria database"}, "ground_state": {"method": "r²SCAN", "program": "dft", "energy_above_hull_meV_per_atom": 33, "magnetic_order": "none"}, "notes_on_the_results": {"notes": ["The sums over the Fermi surface are at 300 K, without spin–orbit coupling. The plasma frequency is Drude's, unscreened. All electrons are taken to have one mean free path λ, which isn't calculated. Correlations that make electrons heavier are left out. The figures below failed a check, so they are only a guide, and aren't given as values.", "The plasma frequency is 3.42 eV along a, 3.40 along c and 3.17 along b, with a root mean square of 3.33. The root-mean-square velocity is 5.41 × 10⁵ m/s. On their own k-mesh, these sums have 0.19 states per eV and atom at the Fermi level.", "The resistivity times λ is 23.9 × 10⁻¹⁶ Ω m² along c, 24.0 along a and 28.0 along b, with a harmonic mean of 25.2.", "These figures aren't quite converged: between the two densest k-meshes that were used, the lowest, the middle and the highest plasma frequency differ by 0.11, 0.15 and 0.15 eV, and their root mean square by 4%.", "These figures fail our check of the slopes at some points, where the interpolated ones are about 7% too shallow."]}, "run_times": {"this_property": ["r²SCAN single point with band energies, 25 runs (12 atoms, 320 k-points): from 11 s (bands at 99 k-points) to 51 s (bands at 996 k-points) on 16 vCPUs (AMD EPYC), summing to 12 min.", "BoltzTraP2, band interpolation and Boltzmann transport, 4 runs (12 atoms, 8 bands): from 5 s (99 irreducible k-points) to 13 s (1,530 irreducible k-points) on 4 vCPUs (AMD EPYC), summing to 29 s.", "BoltzTraP2, band interpolation and Boltzmann transport, 2 runs (12 atoms, 8 bands): 73 s (4,048 irreducible k-points) and 11 min (10,958 irreducible k-points) on 32 vCPUs (AMD EPYC).", "Together these used 9.9 vCPU-hours."]}}